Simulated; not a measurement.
{"formula": "Sn2SeS3", "space_group": "Cm", "property": "electric field gradients and quadrupole couplings", "method": {"name": "r²SCAN+rVV10", "program": "dft", "known_error": "In our tests on 74 crystals, 83 quadrupole couplings of various elements lay typically 10% from the measured ones, and within 25% four times in five, though small ones can be far off."}, "notes": ["The gradients are for atoms at rest. Vzz is the tensor's principal value of largest size. A coupling is the size of eQVzz/h, for the isotope's tabulated quadrupole moment Q (Stone, IAEA, INDC(NDS)-0833, 2021). A site's number counts its element's sites in the structure's order.", "Spin–orbit coupling is left out, which can move the gradients at and beside Sn. In our tests it moved some heavy elements' by next to nothing, and Bi's in Bi₂Se₃ by over half.", "The remaining notes are on the crystal's structure and ground state.", "The gap in r²SCAN+rVV10 is typically 20 to 30% too narrow, by our tests."], "caution": "The crystal's structure or ground state is in some doubt; see the notes after the results.", "values": {"sites": {"Sn1": {"Vzz_1e21_V_per_m2": 1.38, "asymmetry": 0.76}, "Sn2": {"Vzz_1e21_V_per_m2": 0.93, "asymmetry": 0.05}, "Se": {"Vzz_1e21_V_per_m2": -5.36, "asymmetry": 0.41}, "S1": {"Vzz_1e21_V_per_m2": -5.42, "asymmetry": 0.0, "Vzz_axis": "at 55° to its shortest bond (to Sn)", "isotope": "33S", "quadrupole_coupling_size_MHz": 9.09, "highest_NQR_line_MHz": 4.55}, "S2": {"Vzz_1e21_V_per_m2": -4.85, "asymmetry": 0.15, "Vzz_axis": "at 56° to its shortest bond (to Sn)", "isotope": "33S", "quadrupole_coupling_size_MHz": 8.14, "highest_NQR_line_MHz": 4.08}, "S3": {"Vzz_1e21_V_per_m2": -5.35, "asymmetry": 0.03, "Vzz_axis": "at 55° to its shortest bond (to Sn)", "isotope": "33S", "quadrupole_coupling_size_MHz": 8.98, "highest_NQR_line_MHz": 4.49}}}, "structure": {"cell": {"a": 13.688, "b": 3.704, "c": 6.407, "beta": 117.83}, "sites": [["Sn", "2a", 0, 0, 0], ["Sn", "2a", 0.5004, 0, 0.4974], ["Se", "2a", 0.1332, 0, 0.7982], ["S", "2a", 0.3799, 0, 0.711], ["S", "2a", 0.6196, 0, 0.2848], ["S", "2a", 0.8798, 0, 0.2128]], "relaxed_in": "r²SCAN+rVV10", "starting_structure": "a calculated one from the Open Quantum Materials Database"}, "ground_state": {"method": "r²SCAN+rVV10", "program": "dft", "energy_above_hull_meV_per_atom": 7, "magnetic_order": "none"}, "notes_on_the_results": {"notes": ["By Löwdin's projections, S1's p orbital along the axis of Vzz holds 1.64 electrons, and the two across it 1.46 each on average; S2's p orbital along the axis of Vzz holds 1.64 electrons, and the two across it 1.46 each on average; S3's p orbital along the axis of Vzz holds 1.63 electrons, and the two across it 1.46 each on average. These counts move charge from anions to cations, so they compare only between sites with like neighbours, and to about 0.03 electron. In our tests an imbalance of under 0.2 electron followed the gradient poorly.", "The remaining notes are on the crystal's structure and ground state.", "The crystal's relaxation moved far from the starting structure."]}, "run_times": {"this_property": ["r²SCAN+rVV10 single point with electric field gradients (6 atoms, 240 k-points): 18 s on 4 vCPUs (AMD EPYC).", "r²SCAN+rVV10 single point (6 atoms, 240 k-points): 21 s on 4 vCPUs (AMD EPYC).", "Together these used 2.6 vCPU-minutes."]}}